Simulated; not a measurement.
{"formula": "Bi2OSe2", "space_group": "P4/nmm", "property": "lattice thermal conductivity", "of": {"temperature_K": 300}, "method": {"name": "the phonons' Boltzmann equation with three-phonon, four-phonon and isotope scattering, and wave-like tunnelling between branches, on forces from r²SCAN+rVV10", "program": "The DFT code, phono3py 4.13 and FourPhonon 1.3, with our own scripts for the force constants", "known_error": "In our test of r²SCAN+rVV10 near 300 K on 14 crystals of layers or chains, and none of molecules, it was typically a factor of 1.4 from the measured value, and mostly too high."}, "notes": ["The crystal is taken as perfectly ordered, and any mixing of its elements on one kind of site, as in a solid solution, would usually lower the conductivity, and greatly if their masses differ widely.", "The conductivity is a mean over directions, for the perfect lattice as it is at 0 K, whether or not that survives to this temperature.", "The force constants were fitted to the forces in 82 randomly displaced supercells, with Born charges found by perturbation theory with r²SCAN.", "The strongest bonds set the cubic forces' share, which says little of a loosely held atom.", "The carriers' medians are weighted by the heat that each mode carries, and that of the free path needn't be the product of the other two. These medians follow whichever modes still carry the heat, so more scattering can raise them.", "Branches are counted from the lowest at each wavevector.", "The phonons' mesh has 1,125 wavevectors, and a listed mode's share of the heat is that of all its equivalent wavevectors together. The modes nearest Γ also stand for the longer waves that the mesh misses, so their shares, and those of the lowest frequencies, depend on the mesh.", "Tunnelling between branches is in the conductivity, and is left out of the shares of the heat and of the medians.", "The grains' walls are taken to scatter every phonon.", "An element's sites are numbered in the order in which the structure lists them.", "Wavevectors q are in the reciprocal axes of the conventional cell.", "The vibrations are calculated without spin–orbit coupling, which can shift them with such heavy atoms.", "The remaining notes are on the crystal's structure and ground state.", "The ground state's two gaps alone don't show whether spin–orbit coupling has inverted the bands.", "Without spin–orbit coupling, the gap in r²SCAN+rVV10 of a compound of Pb, Bi or Po can be far wider than the real one, as it is in PbTe and Bi₂Te₃.", "With spin–orbit coupling a gap in r²SCAN+rVV10 is usually too narrow, unless the bands are inverted, so it needn't be nearer the real one than the gap without."], "caution": "Some of these results are doubtful; see the notes after them.", "values": {"conductivity_W_per_m_K": 1.9, "conductivity_by_axis_W_per_m_K": {"a": 2.6, "b": 2.6, "c": null}, "isotopically_pure_conductivity_W_per_m_K": 1.9, "conductivity_in_100_nm_grains_W_per_m_K": 1.6, "frequency_below_which_heat_is_carried_in_100_nm_grains_cm-1": {"50%": 61, "90%": 149}, "percent_of_heat_by_the_lowest_three_branches_in_100_nm_grains": 28, "lattice_thermal_diffusivity_mm2_per_s": 1.1, "isochoric_heat_capacity_MJ_per_m3_K": 1.64, "heat_carriers": {"median_free_path_nm": 5.3, "median_speed_km_per_s": 1.7, "median_lifetime_ps": 3.4, "percent_of_heat_capacity_that_carries_half_the_heat": 6.3}, "frequency_below_which_heat_is_carried_cm-1": {"50%": 54, "90%": 143}, "percent_of_heat_by_frequency_cm-1": {"0 to 25": 21, "25 to 50": 26, "50 to 75": 17, "75 to 100": 7, "100 to 125": 10, "125 to 150": 10, "150 to 175": 3, "175 to 200": 0, "200 to 225": 0, "225 to 250": 1, "over 250": 4}, "percent_of_heat_by_branch": {"1": 14, "2": 10, "3": 11, "4": 6, "5": 7, "6": 4, "7 to 30": 49}, "modes_that_carry_the_most_heat": [{"branch": 1, "at": "q = (1/15, 0, 0)", "equivalent_wavevectors": 4, "frequency_cm-1": 7, "speed_km_per_s": 1.5, "lifetime_ps": 140, "percent_of_heat": 2.4}, {"branch": 3, "at": "q = (1/15, 0, 0)", "equivalent_wavevectors": 4, "frequency_cm-1": 20, "speed_km_per_s": 3.5, "lifetime_ps": 14, "percent_of_heat": 1.4}, {"branch": 1, "at": "q = (1/15, 0, 1/5)", "equivalent_wavevectors": 8, "frequency_cm-1": 9, "speed_km_per_s": 1.5, "lifetime_ps": 43, "percent_of_heat": 1.2}, {"branch": 3, "at": "q = (1/15, 0, 1/5)", "equivalent_wavevectors": 8, "frequency_cm-1": 22, "speed_km_per_s": 2.9, "lifetime_ps": 12, "percent_of_heat": 1.1}, {"branch": 2, "at": "q = (1/15, 0, 1/5)", "equivalent_wavevectors": 8, "frequency_cm-1": 15, "speed_km_per_s": 2.1, "lifetime_ps": 18, "percent_of_heat": 1.0}, {"branch": 1, "at": "q = (1/15, 1/15, 0)", "equivalent_wavevectors": 4, "frequency_cm-1": 10, "speed_km_per_s": 1.6, "lifetime_ps": 60, "percent_of_heat": 0.9}, {"branch": 2, "at": "q = (1/15, 1/15, 1/5)", "equivalent_wavevectors": 8, "frequency_cm-1": 13, "speed_km_per_s": 1.6, "lifetime_ps": 32, "percent_of_heat": 0.9}, {"branch": 3, "at": "q = (0, 0, 1/5)", "equivalent_wavevectors": 2, "frequency_cm-1": 10, "speed_km_per_s": 2.3, "lifetime_ps": 64, "percent_of_heat": 0.9}], "heat_capacity_weighted_anharmonic_linewidth_percent_of_frequency": 5.7, "cubic_forces_at_classical_thermal_displacements_percent_of_harmonic": 19, "four_phonon_percent_of_heat_carrying_phonons_scattering": 15, "tunnelling_percent_of_conductivity": 10}, "structure": {"origin_choice": 2, "cell": {"a": 4.04, "c": 14.621}, "sites": [["Bi", "2c", 0.25, 0.25, 0.0835], ["Bi", "2c", 0.25, 0.25, 0.6365], ["O", "2a", 0.75, 0.25, 0], ["Se", "2c", 0.25, 0.25, 0.3999], ["Se", "2c", 0.25, 0.25, 0.8168]], "relaxed_in": "r²SCAN+rVV10", "starting_structure": "a calculated one from the Materials Project"}, "ground_state": {"method": "r²SCAN+rVV10", "program": "dft", "energy_above_hull_meV_per_atom": 32, "magnetic_order": "none"}, "notes_on_the_results": {"notes": ["The lowest value by direction isn't settled, since much of it is tunnelling between modes, which this method overestimates across weakly bound layers or chains. So only the highest counts as a value.", "The conductivity would be 18% higher without four-phonon scattering, and 5% lower in the relaxation-time approximation.", "Our own correction for the longest sound waves, which phono3py's mesh samples poorly, gives 5% of the conductivity.", "Tunnelling isn't calculated again for the mean values without four-phonon scattering, with one isotope of each element and in grains, but is held at 0.19 W/(m K).", "By the fitted force constants, the lowest optical mode at Γ is 17 cm⁻¹, moving the atoms mostly perpendicular to c, with 82% of its kinetic energy on Bi (51% on Bi1 and 31% on Bi2) and 17% on Se (16% on Se1); and the lowest mode of the waves that double the cell, at Z, is 9 cm⁻¹, moving the atoms mostly perpendicular to c, with 81% of its kinetic energy on Bi (70% on Bi1 and 12% on Bi2) and 15% on Se (14% on Se2). Under 40 cm⁻¹ the fit can be off by tens of cm⁻¹, and can hide a weak instability.", "At 300 K its phonons are strongly damped. Heat then also shifts their frequencies, which is left out, and can change the value by a third or more.", "In its harmonic spectrum, by frozen waves, a mode at Γ or on the zone's boundary is too soft, beside the calculation's noise, to be sure of its frequency or that it's real."]}, "run_times": {"this_property": ["Drawing of randomly displaced supercells: 1 s on 4 vCPUs (Intel Xeon).", "r²SCAN+rVV10 single point, 86 runs: from 13 s (30 atoms, 12 k-points) to 72 s (50 atoms, 24 k-points) on 16 vCPUs (AMD EPYC), summing to 50 min.", "r²SCAN DFPT permittivity and Born charges with their ground state (10 atoms, 128 k-points, 1,024-point k-mesh for the density and further k-points of its own for the field's response): 67 s on 16 vCPUs (AMD EPYC).", "phono3py and FourPhonon, phonon Boltzmann transport with three-phonon scattering and randomly sampled four-phonon processes, after a fit of force constants to given forces (10 atoms, 1,125 three-phonon q-points): 3.1 min on 16 vCPUs (Intel Xeon).", "Together these used 14 vCPU-hours."]}}